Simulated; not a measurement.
{"formula": "TlPuO3", "space_group": "Fd-3m", "property": "magnetic ground state among collinear orders", "method": {"name": "r²SCAN", "program": "dft", "known_error": "On compounds of Ce, Yb and the actinides in our tests, it told rightly whether a magnet has a net moment or is an antiferromagnet in 29 of 41, and gave moments to 30 of 43 that have no magnetic order."}, "notes": ["The moments are spins alone, and a site's is that within a sphere whose radius is about 0.4 of its atom's shortest bond.", "The values with spin–orbit coupling rest on a further run, with no atom moved and the spins started along c. All the others leave it out. A small change in an actinide's spin doesn't show that the coupling matters little.", "A partly filled 5f shell has several states in r²SCAN, and a calculation can end in one that is up to 0.1 eV per atom above the lowest, with another gap and another ranking of the magnetic orders.", "The moments on plutonium are the spins alone, without the orbital moment, which opposes the spin and is usually as large or larger. The real moments on plutonium, and their order, may be quite different, or they may vanish.", "r²SCAN puts the filled 5f levels of plutonium too high and the empty ones too low, so the real gap may be much wider than r²SCAN's, as it was by 1.5 to 2 eV in our tests of three dioxides.", "With spin–orbit coupling a gap in r²SCAN is usually too narrow, so it needn't be nearer the real one than the gap without."], "caution": "Some of these results are doubtful; see the notes after them.", "values": {"magnetic_order": "ferromagnetic", "kind_of_order_is_decided_in_this_method": true, "net_moment_μB_per_formula_unit": 3.0, "magnetisation_T": 0.39, "site_moments_μB": {"Pu": 2.87, "O": -0.11}, "with_spin_orbit": {"sizes_of_spin_moments_μB": {"Pu": 2.69}, "net_spin_moment_μB_per_formula_unit": 2.85}, "without_it_on_the_same_k_points": {"sizes_of_spin_moments_μB": {"Pu": 2.87}, "net_spin_moment_μB_per_formula_unit": 3.0}, "list_of_orders": [{"order": "parallel spins", "energy_meV_per_magnetic_atom": 0}, {"order": "spins opposed in 1/4 of the Pu–Pu pairs at 3.98 Å and half at 6.89 Å", "energy_meV_per_magnetic_atom": 19.0}, {"order": "spins opposed in 1/3 of the Pu–Pu pairs at 3.98 Å and 2/3 at 6.89 Å", "energy_meV_per_magnetic_atom": 25}, {"order": "spins opposed in 2/3 of the Pu–Pu pairs at 3.98 Å and 2/3 at 6.89 Å", "energy_meV_per_magnetic_atom": 48}]}, "structure": {"origin_choice": 2, "cell": {"a": 11.259}, "sites": [["Tl", "16c", 0, 0, 0], ["Pu", "16d", 0.5, 0.5, 0.5], ["O", "48f", 0.4305, 0.125, 0.125]], "relaxed_in": "r²SCAN", "starting_structure": "a calculated one from the Alexandria database"}, "ground_state": {"method": "r²SCAN", "program": "dft", "energy_above_hull_meV_per_atom": 115}, "notes_on_the_results": {"notes": ["By their coarse meshes of k-points, the list's energies can be several meV off.", "Another structure of this formula, one from the Materials Project in space group P4/mbm, lies 8 meV per atom below the crystal.", "This is the lowest state found from six collinear starts. The list's distances and energies, per Pu, are from rougher runs with fewer k-points, on the structure relaxed from parallel spins. With the two compared states relaxed and with the full k-points, the best other state lies 17.4 meV per Pu higher. The list leaves out further states, from +49 up."]}}